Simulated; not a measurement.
{"formula": "Sr2TbCu2GaO7", "space_group": "Ima2", "property": "relaxed structure and formation energy", "method": {"name": "r²SCAN", "program": "our DFT code", "known_error": "On compounds of trivalent lanthanides with 4f in the core in our tests, it missed measured volumes by 1.5% and five formation enthalpies by 0.1 eV per atom on average. Its competing phases and elements may have used any of our builds. Put on one zero, their energies agreed within 0.13 meV per atom in nine of ten, but about one magnetic run in fifty ended in another state."}, "notes": ["A learned potential took the relaxation's first steps, and DFT finished it. No distortion of lower symmetry was looked for, except any that an order of spins or orbitals brings, so the crystal may be unstable against one.", "The hull is built from a list of measured and predicted phases of these elements, in the same method. Most of those were relaxed by a learned potential and then loosely by DFT, which in a few left the potential's cell as it was.", "A label such as O1 counts that element's sites, in the structure's order.", "Our list of phases has no other structure of this formula, so none was compared.", "Tb is calculated as trivalent, with its 4f electrons held in the core, so their moment and levels are left out. Its PAW file is pslibrary's, regenerated with an added f projector that was set by agreement with VASP.", "Holding 4f in the core leaves false steps in formation energy from one lanthanide to the next. In our tests against measurement, and relative to La₂O₃, the sesquioxides in plain r²SCAN are bound too weakly by 0.4 eV for each Pr, 0.25 for Nd and 0.1 for Sm, and too strongly by up to 0.1 for Tb to Er and 0.2 for Tm. Gd's and Lu's, with 4f in the valence, are 0.15 and 0.2 too weak on that scale. The steps are smaller in alloys. The energy above the hull mostly cancels these steps. A frozen 4f shell overstates the lanthanides' contraction. In our r²SCAN tests against measured cells, insulators' volumes were typically 2% too large with Pr or Nd and 1 to 2% too small with Dy to Tm, against 0.5% too large with Y, La or Lu. Tb's filled 4f level can really lie above the anions' bands, and narrow the gap greatly. Tb₂O₃'s measured optical gap is 3.8 eV (quoted by Gillen et al., arXiv:1208.0503), while in our test HSE06 gave 5.1 with Tb's 4f shell frozen.", "r²SCAN can choose the wrong magnetic order, or give one to a crystal that really has none."], "caution": "Some of these results are doubtful; see the notes after them.", "structure": {"cell": {"a": 22.905, "b": 5.469, "c": 5.374}, "sites": [["Sr", "8c", 0.151, 0.0155, 0], ["Tb", "4a", 0, 0, 0.0025], ["Cu", "8c", 0.0715, 0.5007, 0.0029], ["Ga", "4b", 0.25, 0.57, 0.9603], ["O", "4b", 0.25, 0.6176, 0.6104], ["O", "8c", 0.0624, 0.2473, 0.2503], ["O", "8c", 0.0647, 0.7518, 0.7548], ["O", "8c", 0.1761, 0.042, 0.5244]], "relaxed_in": "r²SCAN", "before_relaxation": {"source": "a calculated one from the Materials Project", "space_group": "Ima2", "cell": {"a": 23.2, "b": 5.536, "c": 5.416}, "sites": [["Sr", "8c", 0.1515, 0.0183, 0], ["Tb", "4a", 0, 0, 0.002], ["Cu", "8c", 0.0716, 0.501, 0.0024], ["Ga", "4b", 0.25, 0.5691, 0.9635], ["O", "4b", 0.25, 0.6165, 0.6112], ["O", "8c", 0.0618, 0.2486, 0.2512], ["O", "8c", 0.064, 0.7499, 0.7525], ["O", "8c", 0.1769, 0.0468, 0.5307]]}}, "values": {"formation_energy_eV_per_atom": -2.371, "energy_above_hull_meV_per_atom": 0, "band_gap_eV": 0.47, "gap_is_direct": false, "least_direct_gap_eV": 1.2, "density_g_per_cm3": 6.34, "volume_Å3_per_atom": 12.95, "magnetic_order_without_4f_moments": "antiferromagnetic", "kind_of_order_is_decided_in_this_method": true, "net_moment_without_4f_moments_μB_per_formula_unit": 0.0, "dimensions_of_bonding": 3, "is_polar": true, "nearest_neighbours_Å": {"Ga–O": 1.83, "Cu–O": 1.92, "Tb–O": 2.38, "Sr–O": 2.46}, "neighbours": {"Sr": "9 O at 2.46 to 3.11 Å", "Tb": "8 O (2 at 2.38, 4 at 2.41 and 2 at 2.44 Å) [TbO₈ cube]", "Cu": "5 O (2 at 1.92, 2 at 1.93 and 1 at 2.41 Å) [CuO₅ square pyramid]", "Ga": "4 O (2 at 1.83, 1 at 1.89 and 1 at 1.90 Å) [GaO₄ tetrahedron, angles 103 to 135°]", "O1": "2 Ga at 1.89 and 1.90 Å (123° apart) and 2 Sr at 2.46 Å", "O2 and O3": "2 Cu at 1.92 to 1.93 Å (168 to 171° apart), 2 Tb at 2.38 to 2.44 Å and 2 Sr at 2.74 to 2.81 Å", "O4": "1 Ga at 1.83 Å, 1 Cu at 2.41 Å and 4 Sr at 2.49 to 3.11 Å"}, "shortest_distances_of_other_pairs_Å": {"Tb–Cu": 3.15, "Sr–Cu": 3.22, "Cu–Cu": 3.28, "Ga–Ga": 3.33, "Sr–Ga": 3.34, "Sr–Tb": 3.46, "Sr–Sr": 3.72, "Tb–Tb": 3.83}, "lowest_mixture_of_other_formulas": [{"formula": "SrCuO2", "space_group": "Cmcm", "share_of_atoms": 0.462, "formation_energy_eV_per_atom": -1.941, "structure_is_from": "the Materials Project"}, {"formula": "Tb3GaO6", "space_group": "Cmc2_1", "share_of_atoms": 0.256, "formation_energy_eV_per_atom": -3.461, "structure_is_from": "the Materials Project"}, {"formula": "Sr3Ga4O9", "space_group": "P-1", "share_of_atoms": 0.205, "formation_energy_eV_per_atom": -2.548, "structure_is_from": "the Materials Project"}, {"formula": "CuO", "space_group": "C2/c", "share_of_atoms": 0.077, "formation_energy_eV_per_atom": -0.771, "structure_is_from": "the Materials Project"}], "energy_above_that_mixture_meV_per_atom": -6}, "notes_on_the_results": {"notes": ["Through its 9 O, Sr shares faces with 4 Sr, 1 Tb and 4 Cu, edges with 2 Ga, and corners with 5 Sr, 4 Tb and 2 Ga. Through its 8 O, Tb shares faces with 2 Sr, edges with 4 Tb and 8 Cu, and corners with 8 Sr. Through its 5 O, Cu shares faces with 4 Sr, edges with 4 Tb, and corners with 4 Cu (Cu–O–Cu 168 to 171°) and 1 Ga. Through its 4 O, Ga shares edges with 4 Sr, and corners with 4 Sr, 2 Cu and 2 Ga (Ga–O–Ga 123°).", "The formation energy is relative to fcc Sr (ferromagnetic in r²SCAN, unlike the real metal; the moments lower that metal by about 8 meV per Sr atom), hcp Tb (taken without spin, though weak 5d moments would lower that metal by about 20 meV per atom in r²SCAN with 4f frozen), fcc Cu, α-Ga and O₂ molecules.", "The relaxed crystal is itself among the listed phases, one from the Materials Project, and the Materials Project or the COD lists a sample in its space group.", "The band gap is indirect, from the zone-boundary point k = (0.5, 0.5, 0) to the zone-boundary point k = (0, 0.5, 0.5). The least direct gap lies at the zone-boundary point k = (0, 0.5, 0.5). Here k is in the reciprocal axes of the conventional cell.", "Without a U, the gap in r²SCAN of a compound with moments on an open d shell can be several times too narrow."]}, "run_times": {"relaxation_and_ground_state": ["The learned potential PET-OMat, first guess at the structure, which DFT may not use (26 atoms): 13 s on 4 vCPUs (AMD EPYC).", "Our DFT code, r²SCAN single point, 4 runs (26 atoms): from 35 s (72 k-points, light settings) to 79 s (25 k-points, spin-polarised) on 4 vCPUs (AMD EPYC), summing to 3.8 min.", "Our DFT code, r²SCAN single point, 15 runs (spin-polarised): from 22 s (26 atoms, 72 k-points, light settings) to 2.1 min (26 atoms, 147 k-points) on 16 vCPUs, summing to 16 min.", "Our DFT code, r²SCAN relaxation, 4 runs (26 atoms, spin-polarised): from 56 s (64 k-points, 6 steps) to 1.8 min (147 k-points, 6 steps) on 16 vCPUs (AMD EPYC), summing to 5.8 min.", "Our DFT code, r²SCAN single point (26 atoms, 72 k-points, spin-polarised, light settings): 5.2 min on 16 vCPUs (AMD EPYC).", "Our DFT code, r²SCAN single point with band energies, 6 runs (26 atoms, 147 k-points, spin-polarised): from 52 s (bands at 15 k-points) to 2.4 min (bands at 155 k-points) on 16 vCPUs (AMD EPYC), summing to 8.5 min.", "Together these used 9.7 vCPU-hours."]}}